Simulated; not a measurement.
{"formula": "Sc5Zr", "space_group": "P-62m", "property": "magnetic ground state among collinear orders", "method": {"name": "r²SCAN", "program": "dft", "known_error": "On metals with no moment on V to Ni or in an f shell in our tests, it told rightly whether a magnet has a net moment or is an antiferromagnet in 4 of 7, gave moments to 7 of 18 that have no magnetic order, and made weak magnets' moments several times too large. Its competing phases and elements may have used any of our builds. Put on one zero, their energies agreed within 0.13 meV per atom in nine of ten, but about one magnetic run in fifty ended in another state."}, "notes": ["The moments are spins alone, and a site's is that within a sphere whose radius is about 0.4 of its atom's shortest bond.", "A label such as Sc1 counts that element's sites, in the structure's order.", "r²SCAN can give a metal moments that are too large, or that the real one lacks, and can choose the wrong order."], "caution": "Some of these results are doubtful; see the notes after them.", "values": {"magnetic_order": "ferrimagnetic", "kind_of_order_is_decided_in_this_method": false, "net_moment_μB_per_formula_unit": 0.38, "magnetisation_T": 0.03, "site_moments_μB": {"Sc1": 0.03, "Sc2": [0.31, -0.31], "Zr": 0.19}, "spin_polarisation_at_fermi_level_percent": -14, "list_of_orders": [{"order": "parallel spins (0.4 μB on Zr)", "energy_meV_per_magnetic_atom": 0}, {"order": "spins opposed in all of the Sc2–Sc2 pairs at 5.25 Å (no moment on Zr)", "energy_meV_per_magnetic_atom": 1.5}, {"order": "spins opposed in none of the Sc2–Zr pairs at 3.22 Å, none of the Sc2–Sc2 pairs at 5.25 Å, none of the Sc2–Zr pairs at 5.67 Å and 1/3 of the Zr–Zr pairs at 5.69 Å (0.3 μB on only 2/5 of the Sc and 0.4 μB on Zr)", "energy_meV_per_magnetic_atom": 12.8}]}, "structure": {"cell": {"a": 5.707, "c": 5.208}, "sites": [["Sc", "2c", "1/3", "2/3", 0], ["Sc", "3g", 0.3262, 0, 0.5], ["Zr", "1a", 0, 0, 0]], "relaxed_in": "r²SCAN", "starting_structure": "a calculated one from the Alexandria database"}, "ground_state": {"method": "r²SCAN", "program": "dft", "energy_above_hull_meV_per_atom": 20}, "notes_on_the_results": {"notes": ["By their coarse meshes of k-points, the list's energies can be several meV off.", "The polarisation is averaged over about 0.1 eV, and is negative since it favours the minority spin.", "Another structure of this formula, one from Alexandria in space group Cm, lies 11 meV per atom below the crystal.", "The magnetic order is undecided, since the lowest states are too close to rank with confidence. One of them has a net moment of 2.8 μB per formula unit, and the values are for another. Spins are opposed in half of the Sc2–Zr pairs at 3.20 Å and in none of the Sc2–Sc2 pairs at 3.22 Å.", "This is the lowest state found from 13 collinear starts. The list's distances and energies, per magnetic atom, are from rougher runs with fewer k-points, on the structure relaxed from parallel spins. The order that ends lowest has half of Sc2–Zr at 3.22 Å, all of Sc2–Sc2 at 5.25 Å, half of Sc2–Zr at 5.67 Å and none of Zr–Zr at 5.69 Å opposed. With the two compared states relaxed and with the full k-points, this state lies 0.8 meV per magnetic atom below parallel spins. The list leaves out further states, from +16.0 up. The atoms that count as magnetic here are 3/5 of the Sc and all of the Zr."]}}